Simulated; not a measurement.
{"material": "NbPd₃ on β-Ga₂O₃(001)", "family": "contacts to zinc oxide and gallium oxide", "design": {"semiconductor": "beta-Ga2O3", "face": "(001)", "contact": "NbPd3"}, "name": "NbPd₃ on β-Ga₂O₃(001)", "semiconductor": "beta-Ga2O3", "semiconductor_face": "(001)", "contact": "NbPd3", "contact_structure": "relaxed from COD 1538101", "contact_space_group": "I4/mmm", "spin": "none, so any magnetic order is left out", "terminating_element": null, "segregated_element": null, "method": "Periodic cells of alternating semiconductor and contact, each with two interfaces and its own orientation of the contact, which takes the strain. The learned potential PET-MAD chose each cell's endings and arrangement. The DFT code then relaxed all but the semiconductor's middle in r²SCAN (PAW, 480 eV). A barrier joins r²SCAN's Fermi level to the bulk's HSE06 band edges through the electrostatic potential in that middle. It and the interface energy are means of the cell's two interfaces. The interface energy is against the bulk semiconductor and the strained contact, whose strain energy is the learned potential's, at the chemical potentials given, which are in the middle of any range that is left free, and against the pure element for any added atoms. That with no reservoir has each cell at the potentials that favour it least, of those that the two crystals allow. A relaxation has settled once its forces are under 0.12 eV/Å and the next step promises under 0.03 eV, or once they are under 0.35 eV/Å and two steps have gained under 0.03 eV.", "check_against_measurements": {"summary": "This method failed its comparison with measurements on such contacts. Against published electron barriers of 28 contacts on ZnO and β-Ga₂O₃, it was 0.57 eV off (root mean square), and 0.28 eV too low on average. The difference between two contacts was 0.75 eV off, which is worse than the 0.25 eV of predicting none, as it makes barriers vary with the metal far more than measured ones do. Compounds and interface energies are unchecked. That comparison came before the search was made to favour stoichiometric faces, and a rerun of most of its cases was still worse than predicting none. The calculated gaps of ZnO and β-Ga₂O₃ are only 2.50 and 4.19 eV, against a measured 3.35 (as quoted in Allen's thesis, University of Canterbury, 2008) and 4.88 (as quoted by Mock et al., Physical Review B 96, 245205, 2017), so hole barriers are probably too low. So these values are this method's, and aren't known to be a real contact's.", "properties": {}}, "notes": ["every interface is clean and at 0 K; the search lets the outer 3 to 4 Å of each crystal mix, which for a reactive metal can take up most or all of the contact, as that may be only 11 Å thick", "the search is short and can miss the lowest arrangement, and the barriers have no image lowering or band bending", "the k-mesh is shifted to leave out the zone's centre, so states at a band's very edge aren't sampled; a negative barrier means that the Fermi level lies in the band, and its size is rough", "in choosing the cells, any more or less O than a stoichiometric face has was priced at whichever end of the semiconductor's range of chemical potentials favours it least"], "caution": "Some of these results are doubtful; see the notes after them.", "electron_barrier_eV": 0.5, "hole_barrier_eV": 3.69, "hse06_band_gap_eV": 4.19, "interface_energy_J_per_m2": 1.61, "interface_energy_with_no_reservoir_J_per_m2": 1.64, "values_are": "means over the cells", "cells_without_a_result": 0, "barrier_standard_error_eV": 0.16, "barrier_standard_error_is": "from these cells' scatter", "chemical_potentials_against_the_elements_eV": {"Ga": -2.61, "O": -1.74, "Nb": -0.89, "Pd": -0.3}, "cells": [{"contact_face": "(101)", "contact_strains_percent": [4.7, 2.1], "area_angstrom2": 55.9, "formula": "Ga50Nb13O75Pd37", "electron_barrier_eV": 0.19, "hole_barrier_eV": 4.0, "interface_energy_J_per_m2": 1.4, "rough_electron_barriers_at_the_semiconductors_upper_and_lower_faces_from_the_field_in_its_middle_eV": [-0.19, 0.56], "k_mesh": [4, 4, 1], "largest_force_eV_per_angstrom": 0.107, "relaxation_settled": true, "thickest_mixed_layer_angstrom": 1.1, "contact_atoms": 50, "contact_atoms_over_3.6_angstrom_from_the_semiconductors": 30, "structure_from_the_learned_potential": {"lattice_angstrom": [[4.557, 6.128, 0.0], [-4.557, 6.128, 0.0], [3.626, 1.211, 38.563]], "species": ["Pd", "Pd", "Pd", "Pd", "Pd", "Pd", "Pd", "Pd", "Pd", "Pd", "Nb", "Nb", "O", "O", "O", "Ga", "Ga", "Ga", "O", "O", "O", "Ga", "Ga", "Ga", "O", "O", "O", "O", "O", "O", "Ga", "Ga", "Ga", "O", "O", "O", "Ga", "Ga", "Ga", "O", "O", "O", "O", "O", "O", "Ga", "Ga", "Ga", "O", "O", "O", "Ga", "Ga", "Ga", "O", "O", "O", "O", "O", "O", "Ga", "Ga", "Ga", "O", "O", "O", "Ga", "Ga", "Ga", "O", "O", "O", "O", "O", "O", "Ga", "Ga", "Ga", "O", "O", "O", "Ga", "Ga", "Ga", "O", "O", "O", "O", "O", "O", "Ga", "Ga", "Ga", "O", "O", "O", "Ga", "Ga", "Ga", "O", "O", "O", "O", "O", "O", "Ga", "Ga", "Ga", "O", "O", "O", "Ga", "Ga", "Ga", "O", "O", "O", "O", "O", "O", "Ga", "Ga", "Ga", "O", "O", "O", "Ga", "Ga", "Ga", "O", "O", "O", "O", "O", "O", "Nb", "Nb", "Ga", "Ga", "Pd", "Pd", "Pd", "Pd", "Pd", "Pd", "Pd", "Pd", "Pd", "Nb", "Nb", "Nb", "Pd", "Pd", "Pd", "Pd", "Pd", "Pd", "Pd", "Pd", "Pd", "Nb", "Nb", "Nb", "Pd", "Pd", "Pd", "Pd", "Pd", "Pd", "Pd", "Pd", "Pd", "Nb", "Nb", "Nb"], "cartesian_positions_angstrom": [[-2.156, 3.447, -14.728], [2.468, 5.444, -14.712], [-2.036, 7.495, -14.542], [-0.095, 1.291, -13.802], [-0.108, 5.664, -13.776], [-0.182, 9.234, -13.279], [1.837, 7.522, -13.036], [-3.047, 5.326, -12.944], [1.725, 3.464, -12.849], [-0.933, 3.543, -12.404], [3.443, 5.397, -12.324], [-1.488, 7.202, -11.867], [-0.113, 6.458, -10.76], [-2.882, 6.426, -10.725], [3.056, 6.288, -10.701], [0.019, 9.609, -10.481], [1.427, 3.441, -10.399], [-1.512, 3.348, -10.133], [-1.524, 8.471, -10.009], [1.466, 8.525, -9.895], [0.028, 2.353, -9.722], [1.478, 6.646, -9.504], [0.037, 0.498, -9.432], [-1.52, 6.645, -9.2], [1.475, 4.736, -8.959], [0.039, 10.855, -8.925], [-1.516, 4.714, -8.817], [3.019, 6.748, -8.134], [0.029, 6.766, -8.075], [-3.052, 6.757, -8.045], [3.036, 4.837, -7.5], [-3.047, 4.813, -7.403], [0.007, 4.817, -7.409], [-1.522, 9.048, -7.237], [1.538, 9.052, -7.134], [-0.018, 2.936, -7.082], [3.037, 8.051, -6.782], [0.004, 8.132, -6.774], [1.515, 2.005, -6.757], [-1.519, 5.211, -6.273], [-0.021, 11.285, -6.298], [1.537, 5.156, -6.303], [3.036, 7.581, -5.031], [-0.003, 7.614, -5.04], [-3.034, 7.604, -5.03], [-1.519, 4.751, -4.484], [0.0, 10.878, -4.484], [1.519, 4.751, -4.484], [-1.519, 9.885, -4.196], [0.0, 3.757, -4.196], [1.519, 9.885, -4.196], [-1.519, 7.976, -3.866], [0.0, 1.848, -3.866], [1.519, 7.976, -3.866], [-1.519, 6.085, -3.178], [0.0, 12.213, -3.178], [1.519, 6.085, -3.178], [3.038, 8.141, -2.462], [0.0, 8.141, -2.462], [-3.038, 8.141, -2.462], [3.038, 6.251, -1.775], [0.0, 6.251, -1.775], [-3.038, 6.251, -1.775], [3.038, 4.341, -1.445], [0.0, 4.341, -1.445], [-3.038, 4.341, -1.445], [-1.519, 3.348, -1.156], [0.0, 9.476, -1.156], [1.519, 3.348, -1.156], [-1.519, 6.604, -0.616], [0.0, 0.476, -0.616], [1.519, 6.604, -0.616], [-1.519, 2.88, 0.616], [0.0, 9.008, 0.616], [1.519, 2.88, 0.616], [-1.519, 6.136, 1.156], [0.0, 0.008, 1.156], [1.519, 6.136, 1.156], [3.038, 5.143, 1.445], [0.0, 5.143, 1.445], [-3.038, 5.143, 1.445], [-1.519, 9.361, 1.775], [0.0, 3.233, 1.775], [1.519, 9.361, 1.775], [-1.519, 7.471, 2.462], [0.0, 1.343, 2.462], [1.519, 7.471, 2.462], [-1.519, 3.399, 3.178], [0.0, 9.527, 3.178], [1.519, 3.399, 3.178], [3.038, 7.636, 3.866], [0.0, 7.636, 3.866], [-3.038, 7.636, 3.866], [3.038, 5.727, 4.196], [0.0, 5.727, 4.196], [-3.038, 5.727, 4.196], [-1.519, 4.734, 4.484], [0.0, 10.861, 4.484], [1.519, 4.734, 4.484], [-1.519, 8.001, 5.058], [-0.001, 1.875, 5.064], [1.521, 8.007, 5.054], [-1.519, 4.279, 6.285], [0.007, 10.401, 6.277], [1.511, 4.268, 6.279], [1.524, 7.538, 6.799], [-1.517, 7.541, 6.808], [-0.002, 1.418, 6.815], [0.004, 6.554, 7.186], [3.04, 6.55, 7.198], [-3.04, 6.566, 7.214], [3.042, 4.619, 7.381], [-3.035, 4.632, 7.401], [-0.007, 4.632, 7.404], [-1.515, 8.878, 8.148], [1.529, 8.865, 8.146], [-0.01, 2.741, 8.188], [0.02, 10.926, 8.834], [1.513, 4.802, 8.833], [-1.536, 4.802, 8.875], [1.506, 2.942, 9.495], [0.057, 9.056, 9.519], [-1.551, 2.951, 9.594], [-0.018, 7.179, 9.922], [3.05, 7.171, 9.96], [-3.028, 7.22, 9.992], [1.506, 6.219, 10.003], [0.031, 0.072, 10.013], [-1.534, 6.188, 10.097], [-1.494, 9.39, 10.712], [1.507, 9.261, 10.8], [-0.016, 3.281, 10.833], [1.47, 5.355, 11.692], [0.015, 11.668, 11.75], [-1.373, 5.543, 11.804], [3.08, 4.386, 12.261], [-0.162, 4.32, 12.497], [1.547, 8.775, 12.704], [0.069, 0.662, 13.387], [-2.626, 8.714, 13.807], [1.987, 6.57, 13.787], [-2.673, 4.815, 13.842], [-0.908, 2.725, 14.412], [-0.811, 6.737, 14.591], [-0.834, 10.703, 14.74], [0.958, 4.639, 15.38], [1.024, 8.735, 15.429], [-3.445, 6.701, 15.617], [-1.611, 4.711, 16.279], [-1.634, 8.674, 16.37], [2.892, 6.67, 16.309], [0.198, 2.624, 17.119], [0.256, 6.695, 17.16], [0.285, 10.762, 17.251], [2.091, 4.644, 17.961], [2.086, 8.736, 17.97], [-2.458, 6.69, 18.098], [-0.607, 4.65, 18.828], [-0.596, 8.715, 18.881], [3.928, 6.708, 18.816], [-3.234, 4.618, 19.761], [1.273, 2.613, 19.684], [1.296, 6.708, 19.699], [-1.385, 2.616, 20.551], [-1.357, 6.668, 20.61], [3.198, 4.654, 20.544], [0.499, 4.646, 21.329], [0.492, 8.736, 21.455], [0.473, 0.561, 21.34], [-2.177, 4.613, 22.327], [-2.215, 8.743, 22.206], [2.352, 6.698, 22.225], [-0.353, 10.806, 23.091], [-0.297, 2.653, 23.125], [-0.302, 6.632, 23.114]]}, "structure_relaxed_in_r2scan": {"lattice_angstrom": [[4.557, 6.128, 0.0], [-4.557, 6.128, 0.0], [3.616, 1.194, 38.434]], "species": ["Pd", "Pd", "Pd", "Pd", "Pd", "Pd", "Pd", "Pd", "Pd", "Pd", "Nb", "Nb", "O", "O", "O", "Ga", "Ga", "Ga", "O", "O", "O", "Ga", "Ga", "Ga", "O", "O", "O", "O", "O", "O", "Ga", "Ga", "Ga", "O", "O", "O", "Ga", "Ga", "Ga", "O", "O", "O", "O", "O", "O", "Ga", "Ga", "Ga", "O", "O", "O", "Ga", "Ga", "Ga", "O", "O", "O", "O", "O", "O", "Ga", "Ga", "Ga", "O", "O", "O", "Ga", "Ga", "Ga", "O", "O", "O", "O", "O", "O", "Ga", "Ga", "Ga", "O", "O", "O", "Ga", "Ga", "Ga", "O", "O", "O", "O", "O", "O", "Ga", "Ga", "Ga", "O", "O", "O", "Ga", "Ga", "Ga", "O", "O", "O", "O", "O", "O", "Ga", "Ga", "Ga", "O", "O", "O", "Ga", "Ga", "Ga", "O", "O", "O", "O", "O", "O", "Ga", "Ga", "Ga", "O", "O", "O", "Ga", "Ga", "Ga", "O", "O", "O", "O", "O", "O", "Nb", "Nb", "Ga", "Ga", "Pd", "Pd", "Pd", "Pd", "Pd", "Pd", "Pd", "Pd", "Pd", "Nb", "Nb", "Nb", "Pd", "Pd", "Pd", "Pd", "Pd", "Pd", "Pd", "Pd", "Pd", "Nb", "Nb", "Nb", "Pd", "Pd", "Pd", "Pd", "Pd", "Pd", "Pd", "Pd", "Pd", "Nb", "Nb", "Nb"], "cartesian_positions_angstrom": [[-2.155, 3.443, -14.694], [2.472, 5.441, -14.664], [-1.98, 7.5, -14.518], [-0.016, 1.289, -13.751], [-0.066, 5.7, -13.648], [-0.107, 9.225, -13.228], [1.921, 7.508, -13.003], [-2.957, 5.317, -12.901], [1.821, 3.466, -12.817], [-0.853, 3.509, -12.4], [3.511, 5.431, -12.324], [-1.556, 7.281, -11.912], [-0.177, 6.497, -10.701], [-2.907, 6.443, -10.669], [3.058, 6.284, -10.682], [-0.009, 9.566, -10.446], [1.368, 3.419, -10.393], [-1.527, 3.364, -10.151], [-1.563, 8.512, -9.951], [1.464, 8.529, -9.851], [-0.012, 2.361, -9.647], [1.444, 6.639, -9.548], [0.04, 0.501, -9.441], [-1.523, 6.636, -9.236], [1.453, 4.741, -8.937], [0.027, 10.851, -8.896], [-1.532, 4.704, -8.78], [3.008, 6.744, -8.113], [0.007, 6.765, -8.045], [-3.046, 6.755, -8.019], [3.028, 4.854, -7.509], [-3.05, 4.823, -7.412], [0.002, 4.83, -7.422], [-1.527, 9.075, -7.161], [1.531, 9.066, -7.071], [-0.021, 2.953, -7.013], [3.034, 8.054, -6.794], [-0.002, 8.128, -6.777], [1.51, 2.003, -6.764], [-1.522, 5.216, -6.249], [-0.022, 11.299, -6.277], [1.53, 5.169, -6.282], [3.035, 7.6, -5.014], [-0.004, 7.629, -5.017], [-3.034, 7.622, -5.01], [-1.519, 4.751, -4.484], [0.0, 10.878, -4.484], [1.519, 4.751, -4.484], [-1.519, 9.885, -4.196], [0.0, 3.757, -4.196], [1.519, 9.885, -4.196], [-1.519, 7.976, -3.866], [0.0, 1.848, -3.866], [1.519, 7.976, -3.866], [-1.519, 6.085, -3.178], [0.0, 12.213, -3.178], [1.519, 6.085, -3.178], [3.038, 8.141, -2.462], [0.0, 8.141, -2.462], [-3.038, 8.141, -2.462], [3.038, 6.251, -1.775], [0.0, 6.251, -1.775], [-3.038, 6.251, -1.775], [3.038, 4.341, -1.445], [0.0, 4.341, -1.445], [-3.038, 4.341, -1.445], [-1.519, 3.348, -1.156], [0.0, 9.476, -1.156], [1.519, 3.348, -1.156], [-1.519, 6.604, -0.616], [0.0, 0.476, -0.616], [1.519, 6.604, -0.616], [-1.519, 2.88, 0.616], [0.0, 9.008, 0.616], [1.519, 2.88, 0.616], [-1.519, 6.136, 1.156], [0.0, 0.008, 1.156], [1.519, 6.136, 1.156], [3.038, 5.143, 1.445], [0.0, 5.143, 1.445], [-3.038, 5.143, 1.445], [-1.519, 9.361, 1.775], [0.0, 3.233, 1.775], [1.519, 9.361, 1.775], [-1.519, 7.471, 2.462], [0.0, 1.343, 2.462], [1.519, 7.471, 2.462], [-1.519, 3.399, 3.178], [0.0, 9.527, 3.178], [1.519, 3.399, 3.178], [3.038, 7.636, 3.866], [0.0, 7.636, 3.866], [-3.038, 7.636, 3.866], [3.038, 5.727, 4.196], [0.0, 5.727, 4.196], [-3.038, 5.727, 4.196], [-1.519, 4.734, 4.484], [0.0, 10.861, 4.484], [1.519, 4.734, 4.484], [-1.518, 7.988, 5.034], [-0.0, 1.862, 5.042], [1.521, 7.992, 5.034], [-1.514, 4.28, 6.267], [0.009, 10.411, 6.262], [1.518, 4.272, 6.259], [1.525, 7.549, 6.813], [-1.515, 7.552, 6.817], [0.002, 1.433, 6.828], [0.005, 6.545, 7.11], [3.044, 6.55, 7.124], [-3.036, 6.559, 7.136], [3.045, 4.62, 7.404], [-3.028, 4.634, 7.421], [0.0, 4.628, 7.418], [-1.508, 8.889, 8.124], [1.527, 8.886, 8.126], [0.008, 2.765, 8.16], [0.026, 10.942, 8.828], [1.537, 4.815, 8.81], [-1.535, 4.818, 8.851], [1.491, 2.962, 9.559], [0.067, 9.057, 9.522], [-1.518, 2.986, 9.665], [0.009, 7.169, 9.826], [3.062, 7.191, 9.868], [-3.021, 7.211, 9.913], [1.532, 6.224, 10.02], [0.031, 0.082, 10.05], [-1.513, 6.208, 10.107], [-1.466, 9.36, 10.691], [1.504, 9.241, 10.811], [0.01, 3.322, 10.809], [1.541, 5.354, 11.673], [-0.063, 11.709, 11.761], [-1.316, 5.567, 11.783], [3.045, 4.289, 12.311], [-0.152, 4.359, 12.616], [1.528, 8.761, 12.742], [0.009, 0.597, 13.413], [-2.736, 8.668, 13.752], [1.916, 6.555, 13.724], [-2.738, 4.785, 13.805], [-0.976, 2.681, 14.38], [-0.878, 6.744, 14.534], [-0.914, 10.68, 14.762], [0.899, 4.624, 15.306], [0.978, 8.713, 15.379], [-3.456, 6.669, 15.594], [-1.637, 4.682, 16.233], [-1.648, 8.611, 16.311], [2.874, 6.681, 16.263], [0.194, 2.606, 17.085], [0.238, 6.664, 17.103], [0.301, 10.726, 17.222], [2.096, 4.621, 17.891], [2.082, 8.708, 17.927], [-2.48, 6.667, 18.083], [-0.616, 4.626, 18.76], [-0.6, 8.677, 18.82], [3.908, 6.688, 18.746], [-3.224, 4.568, 19.709], [1.283, 2.608, 19.623], [1.306, 6.677, 19.636], [-1.376, 2.597, 20.504], [-1.327, 6.638, 20.562], [3.226, 4.63, 20.485], [0.521, 4.623, 21.24], [0.485, 8.715, 21.381], [0.499, 0.541, 21.254], [-2.148, 4.595, 22.259], [-2.214, 8.728, 22.128], [2.371, 6.671, 22.163], [-0.353, 10.826, 23.034], [-0.27, 2.594, 23.05], [-0.279, 6.623, 23.036]]}}, {"contact_face": "(103)", "contact_strains_percent": [3.8, -2.8], "area_angstrom2": 55.9, "formula": "Ga48Nb10O72Pd30", "electron_barrier_eV": 0.68, "hole_barrier_eV": 3.5, "interface_energy_J_per_m2": 1.68, "k_mesh": [4, 4, 1], "largest_force_eV_per_angstrom": 0.108, "relaxation_settled": true, "thickest_mixed_layer_angstrom": 0.0, "contact_atoms": 40, "contact_atoms_over_3.6_angstrom_from_the_semiconductors": 24, "structure_from_the_learned_potential": {"lattice_angstrom": [[4.557, 6.128, 0.0], [-4.557, 6.128, 0.0], [1.372, -3.81, 34.53]], "species": ["Pd", "Pd", "Nb", "Nb", "Pd", "Pd", "Pd", "Pd", "Pd", "Pd", "Nb", "O", "O", "O", "Ga", "Ga", "Ga", "O", "O", "O", "Ga", "Ga", "Ga", "O", "O", "O", "O", "O", "O", "Ga", "Ga", "Ga", "O", "O", "O", "Ga", "Ga", "Ga", "O", "O", "O", "O", "O", "O", "Ga", "Ga", "Ga", "O", "O", "O", "Ga", "Ga", "Ga", "O", "O", "O", "O", "O", "O", "Ga", "Ga", "Ga", "O", "O", "O", "Ga", "Ga", "Ga", "O", "O", "O", "O", "O", "O", "Ga", "Ga", "Ga", "O", "O", "O", "Ga", "Ga", "Ga", "O", "O", "O", "O", "O", "O", "Ga", "Ga", "Ga", "O", "O", "O", "Ga", "Ga", "Ga", "O", "O", "O", "O", "O", "O", "Ga", "Ga", "Ga", "O", "O", "O", "Ga", "Ga", "Ga", "O", "O", "O", "O", "O", "O", "Ga", "Ga", "Ga", "O", "O", "O", "Ga", "Ga", "Ga", "O", "O", "O", "Nb", "Pd", "Pd", "Pd", "Pd", "Pd", "Pd", "Nb", "Nb", "Pd", "Pd", "Pd", "Pd", "Pd", "Pd", "Nb", "Nb", "Pd", "Pd", "Pd", "Pd", "Pd", "Pd", "Nb", "Nb", "Pd", "Pd", "Pd", "Pd"], "cartesian_positions_angstrom": [[-0.341, 9.392, -14.605], [2.053, 6.345, -14.415], [-2.705, 4.984, -13.997], [-0.436, 2.061, -13.941], [-0.477, 6.867, -13.526], [1.858, 3.672, -13.328], [1.655, 8.744, -12.759], [-3.084, 7.108, -12.544], [-0.691, 4.199, -12.402], [-0.228, 10.969, -12.403], [1.576, 5.857, -11.874], [0.117, 6.293, -10.768], [2.988, 6.286, -10.728], [-3.043, 6.239, -10.642], [1.507, 3.415, -10.351], [0.013, 9.554, -10.35], [-1.503, 3.364, -10.253], [-1.509, 8.514, -9.993], [0.03, 2.359, -9.836], [1.508, 8.508, -9.86], [-1.563, 6.628, -9.514], [0.066, 0.479, -9.465], [1.513, 6.706, -9.201], [-0.027, 10.828, -8.884], [-1.49, 4.705, -8.882], [1.515, 4.727, -8.84], [-0.056, 6.783, -8.111], [3.077, 6.777, -8.094], [-3.021, 6.738, -8.078], [-0.005, 4.811, -7.44], [-3.035, 4.832, -7.444], [3.038, 4.812, -7.442], [-1.534, 9.052, -7.139], [1.521, 9.043, -7.149], [0.008, 2.928, -7.102], [-3.039, 8.07, -6.78], [-0.016, 8.112, -6.769], [-1.508, 1.976, -6.756], [-1.518, 5.174, -6.286], [-0.001, 11.297, -6.289], [1.516, 5.216, -6.284], [3.037, 7.594, -5.021], [-0.002, 7.603, -5.03], [-3.037, 7.594, -5.025], [-1.519, 4.751, -4.484], [0.0, 10.878, -4.484], [1.519, 4.751, -4.484], [-1.519, 9.885, -4.196], [0.0, 3.757, -4.196], [1.519, 9.885, -4.196], [-1.519, 7.976, -3.866], [0.0, 1.848, -3.866], [1.519, 7.976, -3.866], [-1.519, 6.085, -3.178], [0.0, 12.213, -3.178], [1.519, 6.085, -3.178], [3.038, 8.141, -2.462], [0.0, 8.141, -2.462], [-3.038, 8.141, -2.462], [3.038, 6.251, -1.775], [0.0, 6.251, -1.775], [-3.038, 6.251, -1.775], [3.038, 4.341, -1.445], [0.0, 4.341, -1.445], [-3.038, 4.341, -1.445], [-1.519, 3.348, -1.156], [0.0, 9.476, -1.156], [1.519, 3.348, -1.156], [-1.519, 6.604, -0.616], [0.0, 0.476, -0.616], [1.519, 6.604, -0.616], [-1.519, 2.88, 0.616], [0.0, 9.008, 0.616], [1.519, 2.88, 0.616], [-1.519, 6.136, 1.156], [0.0, 0.008, 1.156], [1.519, 6.136, 1.156], [3.038, 5.143, 1.445], [0.0, 5.143, 1.445], [-3.038, 5.143, 1.445], [-1.519, 9.361, 1.775], [0.0, 3.233, 1.775], [1.519, 9.361, 1.775], [-1.519, 7.471, 2.462], [0.0, 1.343, 2.462], [1.519, 7.471, 2.462], [-1.519, 3.399, 3.178], [0.0, 9.527, 3.178], [1.519, 3.399, 3.178], [3.038, 7.636, 3.866], [0.0, 7.636, 3.866], [-3.038, 7.636, 3.866], [3.038, 5.727, 4.196], [0.0, 5.727, 4.196], [-3.038, 5.727, 4.196], [-1.519, 4.734, 4.484], [0.0, 10.861, 4.484], [1.519, 4.734, 4.484], [-1.518, 8.019, 5.022], [-0.001, 1.89, 5.026], [1.521, 8.01, 5.03], [-1.521, 4.311, 6.286], [0.002, 10.399, 6.285], [1.519, 4.314, 6.288], [-1.529, 7.508, 6.757], [1.536, 7.502, 6.769], [0.002, 1.414, 6.78], [-3.045, 6.556, 7.102], [-0.002, 6.569, 7.147], [3.053, 6.559, 7.138], [3.036, 4.672, 7.441], [-3.034, 4.673, 7.441], [-0.004, 4.652, 7.444], [-0.018, 2.746, 8.078], [-1.558, 8.837, 8.093], [1.575, 8.83, 8.11], [0.001, 10.885, 8.843], [1.544, 4.784, 8.883], [-1.548, 4.778, 8.882], [0.006, 8.909, 9.199], [1.45, 2.876, 9.464], [-1.475, 2.857, 9.516], [0.013, 7.105, 9.855], [-3.065, 7.124, 9.835], [3.03, 7.096, 9.99], [-1.531, 6.12, 10.252], [1.508, 6.059, 10.345], [0.015, 12.195, 10.351], [0.006, 3.24, 10.646], [-1.47, 9.332, 10.726], [1.4, 9.319, 10.767], [-0.059, 9.731, 11.881], [1.741, 4.642, 12.399], [-2.348, 5.277, 12.399], [0.052, 2.36, 12.545], [-0.144, 6.866, 12.753], [4.218, 5.801, 13.325], [1.997, 8.732, 13.525], [-2.595, 7.418, 13.937], [-0.333, 4.496, 13.99], [-0.529, 9.256, 14.422], [1.86, 6.212, 14.605], [-2.883, 4.893, 15.042], [-0.498, 1.836, 15.088], [-0.602, 6.712, 15.625], [1.672, 3.624, 15.558], [3.875, 5.415, 16.132], [1.609, 8.472, 16.159], [-3.006, 7.179, 16.707], [-0.758, 4.134, 16.705], [-0.837, 8.959, 17.266], [1.443, 5.895, 17.264], [-3.217, 4.613, 17.819], [-0.906, 1.529, 17.821], [1.287, 3.323, 18.371], [-0.984, 6.38, 18.396], [3.494, 5.078, 18.904], [1.218, 8.168, 18.968], [-3.348, 6.896, 19.483], [-1.172, 3.825, 19.439]]}, "structure_relaxed_in_r2scan": {"lattice_angstrom": [[4.557, 6.128, 0.0], [-4.557, 6.128, 0.0], [1.257, -3.888, 34.393]], "species": ["Pd", "Pd", "Nb", "Nb", "Pd", "Pd", "Pd", "Pd", "Pd", "Pd", "Nb", "O", "O", "O", "Ga", "Ga", "Ga", "O", "O", "O", "Ga", "Ga", "Ga", "O", "O", "O", "O", "O", "O", "Ga", "Ga", "Ga", "O", "O", "O", "Ga", "Ga", "Ga", "O", "O", "O", "O", "O", "O", "Ga", "Ga", "Ga", "O", "O", "O", "Ga", "Ga", "Ga", "O", "O", "O", "O", "O", "O", "Ga", "Ga", "Ga", "O", "O", "O", "Ga", "Ga", "Ga", "O", "O", "O", "O", "O", "O", "Ga", "Ga", "Ga", "O", "O", "O", "Ga", "Ga", "Ga", "O", "O", "O", "O", "O", "O", "Ga", "Ga", "Ga", "O", "O", "O", "Ga", "Ga", "Ga", "O", "O", "O", "O", "O", "O", "Ga", "Ga", "Ga", "O", "O", "O", "Ga", "Ga", "Ga", "O", "O", "O", "O", "O", "O", "Ga", "Ga", "Ga", "O", "O", "O", "Ga", "Ga", "Ga", "O", "O", "O", "Nb", "Pd", "Pd", "Pd", "Pd", "Pd", "Pd", "Nb", "Nb", "Pd", "Pd", "Pd", "Pd", "Pd", "Pd", "Nb", "Nb", "Pd", "Pd", "Pd", "Pd", "Pd", "Pd", "Nb", "Nb", "Pd", "Pd", "Pd", "Pd"], "cartesian_positions_angstrom": [[-0.264, 9.452, -14.505], [2.125, 6.428, -14.405], [-2.624, 5.04, -13.944], [-0.352, 2.103, -13.874], [-0.382, 6.924, -13.472], [1.963, 3.767, -13.177], [1.783, 8.871, -12.621], [-2.97, 7.2, -12.459], [-0.54, 4.263, -12.306], [-0.16, 11.133, -12.39], [1.617, 6.008, -11.935], [0.14, 6.314, -10.745], [2.976, 6.293, -10.665], [-3.051, 6.266, -10.614], [1.467, 3.39, -10.363], [0.01, 9.567, -10.389], [-1.539, 3.348, -10.261], [-1.514, 8.526, -9.988], [-0.006, 2.351, -9.796], [1.479, 8.502, -9.799], [-1.547, 6.629, -9.518], [0.048, 0.48, -9.449], [1.5, 6.69, -9.204], [-0.028, 10.828, -8.864], [-1.503, 4.703, -8.869], [1.502, 4.712, -8.844], [-0.06, 6.773, -8.086], [3.051, 6.764, -8.057], [-3.025, 6.744, -8.067], [-0.015, 4.811, -7.447], [-3.039, 4.838, -7.458], [3.036, 4.814, -7.451], [-1.537, 9.059, -7.114], [1.516, 9.059, -7.1], [0.001, 2.934, -7.067], [-3.044, 8.076, -6.782], [-0.019, 8.116, -6.774], [-1.516, 1.979, -6.756], [-1.523, 5.172, -6.273], [-0.004, 11.298, -6.276], [1.511, 5.198, -6.275], [3.037, 7.605, -5.008], [-0.003, 7.617, -5.021], [-3.038, 7.61, -5.016], [-1.519, 4.751, -4.484], [0.0, 10.878, -4.484], [1.519, 4.751, -4.484], [-1.519, 9.885, -4.196], [0.0, 3.757, -4.196], [1.519, 9.885, -4.196], [-1.519, 7.976, -3.866], [0.0, 1.848, -3.866], [1.519, 7.976, -3.866], [-1.519, 6.085, -3.178], [0.0, 12.213, -3.178], [1.519, 6.085, -3.178], [3.038, 8.141, -2.462], [0.0, 8.141, -2.462], [-3.038, 8.141, -2.462], [3.038, 6.251, -1.775], [0.0, 6.251, -1.775], [-3.038, 6.251, -1.775], [3.038, 4.341, -1.445], [0.0, 4.341, -1.445], [-3.038, 4.341, -1.445], [-1.519, 3.348, -1.156], [0.0, 9.476, -1.156], [1.519, 3.348, -1.156], [-1.519, 6.604, -0.616], [0.0, 0.476, -0.616], [1.519, 6.604, -0.616], [-1.519, 2.88, 0.616], [0.0, 9.008, 0.616], [1.519, 2.88, 0.616], [-1.519, 6.136, 1.156], [0.0, 0.008, 1.156], [1.519, 6.136, 1.156], [3.038, 5.143, 1.445], [0.0, 5.143, 1.445], [-3.038, 5.143, 1.445], [-1.519, 9.361, 1.775], [0.0, 3.233, 1.775], [1.519, 9.361, 1.775], [-1.519, 7.471, 2.462], [0.0, 1.343, 2.462], [1.519, 7.471, 2.462], [-1.519, 3.399, 3.178], [0.0, 9.527, 3.178], [1.519, 3.399, 3.178], [3.038, 7.636, 3.866], [0.0, 7.636, 3.866], [-3.038, 7.636, 3.866], [3.038, 5.727, 4.196], [0.0, 5.727, 4.196], [-3.038, 5.727, 4.196], [-1.519, 4.734, 4.484], [0.0, 10.861, 4.484], [1.519, 4.734, 4.484], [-1.517, 8.007, 5.009], [-0.0, 1.874, 5.016], [1.522, 7.995, 5.021], [-1.512, 4.314, 6.274], [0.011, 10.417, 6.276], [1.527, 4.317, 6.277], [-1.519, 7.508, 6.758], [1.541, 7.499, 6.775], [0.009, 1.412, 6.784], [-3.036, 6.553, 7.069], [0.006, 6.556, 7.1], [3.06, 6.556, 7.115], [3.044, 4.673, 7.453], [-3.019, 4.676, 7.448], [0.005, 4.648, 7.458], [-0.007, 2.743, 8.07], [-1.526, 8.851, 8.061], [1.585, 8.843, 8.087], [0.025, 10.904, 8.844], [1.554, 4.788, 8.867], [-1.528, 4.785, 8.87], [0.026, 8.926, 9.206], [1.479, 2.882, 9.453], [-1.483, 2.858, 9.521], [0.05, 7.115, 9.8], [-3.023, 7.138, 9.802], [3.043, 7.089, 9.99], [-1.488, 6.14, 10.261], [1.518, 6.049, 10.392], [0.061, 12.225, 10.366], [0.02, 3.224, 10.616], [-1.443, 9.327, 10.673], [1.394, 9.304, 10.746], [-0.078, 9.619, 11.935], [1.71, 4.497, 12.403], [-2.468, 5.238, 12.318], [-0.04, 2.304, 12.467], [-0.235, 6.76, 12.624], [4.147, 5.734, 13.192], [1.931, 8.716, 13.482], [-2.654, 7.407, 13.881], [-0.382, 4.467, 13.952], [-0.573, 9.211, 14.412], [1.815, 6.189, 14.512], [-2.93, 4.909, 15.003], [-0.55, 1.77, 15.024], [-0.654, 6.681, 15.548], [1.621, 3.598, 15.498], [3.804, 5.376, 16.092], [1.581, 8.46, 16.096], [-3.048, 7.173, 16.644], [-0.8, 4.106, 16.638], [-0.872, 8.942, 17.201], [1.406, 5.877, 17.201], [-3.254, 4.582, 17.76], [-0.946, 1.52, 17.766], [1.231, 3.294, 18.306], [-0.993, 6.378, 18.309], [3.465, 5.072, 18.853], [1.19, 8.156, 18.905], [-3.372, 6.844, 19.402], [-1.196, 3.855, 19.378]]}}, {"contact_face": "(103)", "contact_strains_percent": [3.8, -2.8], "area_angstrom2": 55.9, "formula": "Ga48Nb10O72Pd30", "electron_barrier_eV": 0.63, "hole_barrier_eV": 3.56, "interface_energy_J_per_m2": 1.74, "k_mesh": [4, 4, 1], "largest_force_eV_per_angstrom": 0.113, "relaxation_settled": true, "thickest_mixed_layer_angstrom": 0.0, "contact_atoms": 40, "contact_atoms_over_3.6_angstrom_from_the_semiconductors": 24, "structure_from_the_learned_potential": {"lattice_angstrom": [[4.557, 6.128, 0.0], [-4.557, 6.128, 0.0], [0.788, -4.625, 34.481]], "species": ["Pd", "Pd", "Nb", "Nb", "Pd", "Pd", "Pd", "Pd", "Pd", "Pd", "Nb", "O", "O", "O", "Ga", "Ga", "Ga", "O", "O", "O", "Ga", "Ga", "Ga", "O", "O", "O", "O", "O", "O", "Ga", "Ga", "Ga", "O", "O", "O", "Ga", "Ga", "Ga", "O", "O", "O", "O", "O", "O", "Ga", "Ga", "Ga", "O", "O", "O", "Ga", "Ga", "Ga", "O", "O", "O", "O", "O", "O", "Ga", "Ga", "Ga", "O", "O", "O", "Ga", "Ga", "Ga", "O", "O", "O", "O", "O", "O", "Ga", "Ga", "Ga", "O", "O", "O", "Ga", "Ga", "Ga", "O", "O", "O", "O", "O", "O", "Ga", "Ga", "Ga", "O", "O", "O", "Ga", "Ga", "Ga", "O", "O", "O", "O", "O", "O", "Ga", "Ga", "Ga", "O", "O", "O", "Ga", "Ga", "Ga", "O", "O", "O", "O", "O", "O", "Ga", "Ga", "Ga", "O", "O", "O", "Ga", "Ga", "Ga", "O", "O", "O", "Nb", "Pd", "Pd", "Pd", "Pd", "Pd", "Pd", "Nb", "Nb", "Pd", "Pd", "Pd", "Pd", "Pd", "Pd", "Nb", "Nb", "Pd", "Pd", "Pd", "Pd", "Pd", "Pd", "Nb", "Nb", "Pd", "Pd", "Pd", "Pd"], "cartesian_positions_angstrom": [[-1.925, 5.858, -14.503], [0.386, 2.762, -14.517], [2.711, 7.141, -14.019], [0.474, 10.2, -13.879], [0.617, 5.315, -13.432], [-1.823, 8.4, -13.34], [-1.646, 3.651, -12.786], [0.339, 0.463, -12.816], [0.738, 8.074, -12.413], [3.028, 4.656, -12.074], [-1.507, 6.168, -11.895], [-2.986, 6.266, -10.747], [3.024, 6.358, -10.715], [-0.084, 6.266, -10.678], [1.594, 3.417, -10.356], [-1.541, 3.413, -10.308], [-0.084, 9.56, -10.31], [0.046, 2.422, -10.022], [1.46, 8.526, -9.885], [-1.532, 8.436, -9.816], [-0.062, 0.518, -9.527], [1.573, 6.61, -9.5], [-1.513, 6.673, -9.144], [1.505, 4.702, -8.898], [0.011, 10.847, -8.896], [-1.532, 4.708, -8.834], [3.044, 6.765, -8.109], [-3.106, 6.769, -8.097], [0.057, 6.753, -8.064], [3.039, 4.834, -7.461], [-3.056, 4.811, -7.434], [0.012, 4.808, -7.429], [-0.011, 2.921, -7.15], [-1.517, 9.043, -7.142], [1.526, 9.057, -7.117], [3.036, 8.075, -6.782], [1.505, 1.981, -6.768], [0.014, 8.107, -6.756], [-1.522, 5.204, -6.285], [-0.009, 11.304, -6.288], [1.529, 5.167, -6.289], [3.039, 7.598, -5.03], [0.001, 7.596, -5.021], [-3.041, 7.603, -5.029], [-1.519, 4.751, -4.484], [0.0, 10.878, -4.484], [1.519, 4.751, -4.484], [-1.519, 9.885, -4.196], [0.0, 3.757, -4.196], [1.519, 9.885, -4.196], [-1.519, 7.976, -3.866], [0.0, 1.848, -3.866], [1.519, 7.976, -3.866], [-1.519, 6.085, -3.178], [0.0, 12.213, -3.178], [1.519, 6.085, -3.178], [3.038, 8.141, -2.462], [0.0, 8.141, -2.462], [-3.038, 8.141, -2.462], [3.038, 6.251, -1.775], [0.0, 6.251, -1.775], [-3.038, 6.251, -1.775], [3.038, 4.341, -1.445], [0.0, 4.341, -1.445], [-3.038, 4.341, -1.445], [-1.519, 3.348, -1.156], [0.0, 9.476, -1.156], [1.519, 3.348, -1.156], [-1.519, 6.604, -0.616], [0.0, 0.476, -0.616], [1.519, 6.604, -0.616], [-1.519, 2.88, 0.616], [0.0, 9.008, 0.616], [1.519, 2.88, 0.616], [-1.519, 6.136, 1.156], [0.0, 0.008, 1.156], [1.519, 6.136, 1.156], [3.038, 5.143, 1.445], [0.0, 5.143, 1.445], [-3.038, 5.143, 1.445], [-1.519, 9.361, 1.775], [0.0, 3.233, 1.775], [1.519, 9.361, 1.775], [-1.519, 7.471, 2.462], [0.0, 1.343, 2.462], [1.519, 7.471, 2.462], [-1.519, 3.399, 3.178], [0.0, 9.527, 3.178], [1.519, 3.399, 3.178], [3.038, 7.636, 3.866], [0.0, 7.636, 3.866], [-3.038, 7.636, 3.866], [3.038, 5.727, 4.196], [0.0, 5.727, 4.196], [-3.038, 5.727, 4.196], [-1.519, 4.734, 4.484], [0.0, 10.861, 4.484], [1.519, 4.734, 4.484], [-1.52, 8.017, 5.021], [-0.0, 1.887, 5.03], [1.522, 8.009, 5.03], [-1.511, 4.31, 6.289], [0.002, 10.408, 6.285], [1.508, 4.318, 6.29], [-1.532, 7.504, 6.755], [1.534, 7.502, 6.768], [0.003, 1.409, 6.782], [-3.045, 6.555, 7.117], [-0.002, 6.568, 7.141], [3.05, 6.562, 7.15], [3.026, 4.676, 7.429], [-3.023, 4.673, 7.435], [-0.002, 4.65, 7.462], [-1.577, 8.859, 8.06], [1.585, 8.844, 8.095], [-0.005, 2.718, 8.109], [0.013, 10.904, 8.834], [-1.533, 4.764, 8.897], [1.533, 4.781, 8.9], [-0.008, 8.937, 9.142], [1.464, 2.874, 9.5], [-1.458, 2.84, 9.526], [0.016, 7.174, 9.818], [-2.975, 7.086, 9.887], [2.994, 7.062, 10.018], [-1.43, 6.051, 10.31], [0.026, 12.202, 10.303], [1.45, 6.066, 10.356], [-1.428, 9.348, 10.668], [0.012, 3.124, 10.715], [1.463, 9.347, 10.747], [-0.014, 9.434, 11.894], [0.017, 4.822, 12.082], [-2.261, 7.537, 12.418], [-1.854, 2.881, 12.816], [0.131, 11.95, 12.782], [0.301, 7.203, 13.346], [2.423, 4.161, 13.438], [-1.989, 5.404, 13.874], [0.33, 2.342, 14.024], [2.653, 6.713, 14.522], [0.412, 9.742, 14.503], [0.406, 4.952, 15.002], [-1.747, 8.026, 15.001], [-1.735, 3.16, 15.617], [-3.995, 6.22, 15.555], [2.886, 4.454, 16.095], [0.631, 7.491, 16.145], [0.703, 2.659, 16.692], [-1.595, 5.748, 16.689], [3.083, 7.01, 17.228], [0.747, 10.102, 17.248], [0.868, 5.23, 17.795], [-1.429, 8.319, 17.794], [-3.617, 6.521, 18.39], [-1.362, 3.488, 18.341], [3.269, 4.761, 18.925], [1.01, 7.822, 18.867], [1.019, 2.954, 19.484], [-1.135, 6.028, 19.478]]}, "structure_relaxed_in_r2scan": {"lattice_angstrom": [[4.557, 6.128, 0.0], [-4.557, 6.128, 0.0], [0.728, -4.698, 34.422]], "species": ["Pd", "Pd", "Nb", "Nb", "Pd", "Pd", "Pd", "Pd", "Pd", "Pd", "Nb", "O", "O", "O", "Ga", "Ga", "Ga", "O", "O", "O", "Ga", "Ga", "Ga", "O", "O", "O", "O", "O", "O", "Ga", "Ga", "Ga", "O", "O", "O", "Ga", "Ga", "Ga", "O", "O", "O", "O", "O", "O", "Ga", "Ga", "Ga", "O", "O", "O", "Ga", "Ga", "Ga", "O", "O", "O", "O", "O", "O", "Ga", "Ga", "Ga", "O", "O", "O", "Ga", "Ga", "Ga", "O", "O", "O", "O", "O", "O", "Ga", "Ga", "Ga", "O", "O", "O", "Ga", "Ga", "Ga", "O", "O", "O", "O", "O", "O", "Ga", "Ga", "Ga", "O", "O", "O", "Ga", "Ga", "Ga", "O", "O", "O", "O", "O", "O", "Ga", "Ga", "Ga", "O", "O", "O", "Ga", "Ga", "Ga", "O", "O", "O", "O", "O", "O", "Ga", "Ga", "Ga", "O", "O", "O", "Ga", "Ga", "Ga", "O", "O", "O", "Nb", "Pd", "Pd", "Pd", "Pd", "Pd", "Pd", "Nb", "Nb", "Pd", "Pd", "Pd", "Pd", "Pd", "Pd", "Nb", "Nb", "Pd", "Pd", "Pd", "Pd", "Pd", "Pd", "Nb", "Nb", "Pd", "Pd", "Pd", "Pd"], "cartesian_positions_angstrom": [[-1.893, 5.914, -14.487], [0.434, 2.826, -14.477], [2.781, 7.204, -14.013], [0.496, 10.23, -13.852], [0.638, 5.405, -13.442], [-1.755, 8.436, -13.326], [-1.578, 3.742, -12.752], [0.361, 0.458, -12.791], [0.825, 8.114, -12.394], [3.021, 4.677, -12.071], [-1.483, 6.227, -11.901], [-2.972, 6.28, -10.722], [3.028, 6.374, -10.701], [-0.08, 6.273, -10.647], [1.598, 3.414, -10.36], [-1.552, 3.388, -10.315], [-0.104, 9.562, -10.318], [0.045, 2.42, -9.986], [1.448, 8.523, -9.867], [-1.538, 8.434, -9.78], [-0.049, 0.515, -9.534], [1.565, 6.612, -9.507], [-1.518, 6.671, -9.146], [1.506, 4.709, -8.871], [0.003, 10.85, -8.873], [-1.535, 4.706, -8.824], [3.04, 6.773, -8.101], [-3.098, 6.765, -8.066], [0.04, 6.754, -8.037], [3.036, 4.85, -7.47], [-3.06, 4.821, -7.44], [0.012, 4.818, -7.437], [-0.012, 2.936, -7.112], [-1.52, 9.066, -7.097], [1.522, 9.069, -7.087], [3.034, 8.083, -6.788], [1.506, 1.99, -6.77], [0.007, 8.116, -6.759], [-1.524, 5.198, -6.27], [-0.012, 11.307, -6.274], [1.527, 5.174, -6.274], [3.038, 7.615, -5.022], [0.0, 7.612, -5.01], [-3.04, 7.617, -5.018], [-1.519, 4.751, -4.484], [0.0, 10.878, -4.484], [1.519, 4.751, -4.484], [-1.519, 9.885, -4.196], [0.0, 3.757, -4.196], [1.519, 9.885, -4.196], [-1.519, 7.976, -3.866], [0.0, 1.848, -3.866], [1.519, 7.976, -3.866], [-1.519, 6.085, -3.178], [0.0, 12.213, -3.178], [1.519, 6.085, -3.178], [3.038, 8.141, -2.462], [0.0, 8.141, -2.462], [-3.038, 8.141, -2.462], [3.038, 6.251, -1.775], [0.0, 6.251, -1.775], [-3.038, 6.251, -1.775], [3.038, 4.341, -1.445], [0.0, 4.341, -1.445], [-3.038, 4.341, -1.445], [-1.519, 3.348, -1.156], [0.0, 9.476, -1.156], [1.519, 3.348, -1.156], [-1.519, 6.604, -0.616], [0.0, 0.476, -0.616], [1.519, 6.604, -0.616], [-1.519, 2.88, 0.616], [0.0, 9.008, 0.616], [1.519, 2.88, 0.616], [-1.519, 6.136, 1.156], [0.0, 0.008, 1.156], [1.519, 6.136, 1.156], [3.038, 5.143, 1.445], [0.0, 5.143, 1.445], [-3.038, 5.143, 1.445], [-1.519, 9.361, 1.775], [0.0, 3.233, 1.775], [1.519, 9.361, 1.775], [-1.519, 7.471, 2.462], [0.0, 1.343, 2.462], [1.519, 7.471, 2.462], [-1.519, 3.399, 3.178], [0.0, 9.527, 3.178], [1.519, 3.399, 3.178], [3.038, 7.636, 3.866], [0.0, 7.636, 3.866], [-3.038, 7.636, 3.866], [3.038, 5.727, 4.196], [0.0, 5.727, 4.196], [-3.038, 5.727, 4.196], [-1.519, 4.734, 4.484], [0.0, 10.861, 4.484], [1.519, 4.734, 4.484], [-1.519, 8.001, 5.011], [0.0, 1.87, 5.022], [1.522, 7.996, 5.018], [-1.505, 4.307, 6.274], [0.007, 10.416, 6.271], [1.513, 4.312, 6.274], [-1.524, 7.499, 6.76], [1.534, 7.498, 6.77], [0.006, 1.404, 6.79], [-3.04, 6.546, 7.088], [0.003, 6.548, 7.097], [3.052, 6.551, 7.112], [3.029, 4.669, 7.437], [-3.014, 4.666, 7.441], [0.005, 4.637, 7.47], [-1.556, 8.862, 8.038], [1.582, 8.851, 8.067], [0.002, 2.714, 8.103], [0.02, 10.91, 8.824], [-1.517, 4.766, 8.875], [1.537, 4.778, 8.872], [0.003, 8.944, 9.148], [1.478, 2.876, 9.509], [-1.464, 2.846, 9.536], [0.024, 7.181, 9.779], [-2.962, 7.094, 9.868], [3.0, 7.069, 9.986], [-1.41, 6.055, 10.32], [0.039, 12.228, 10.316], [1.447, 6.075, 10.36], [-1.431, 9.344, 10.649], [0.017, 3.117, 10.704], [1.46, 9.337, 10.723], [-0.027, 9.398, 11.903], [0.028, 4.816, 12.074], [-2.33, 7.511, 12.397], [-1.868, 2.91, 12.794], [0.073, 11.883, 12.754], [0.25, 7.188, 13.329], [2.414, 4.093, 13.445], [-2.0, 5.395, 13.856], [0.271, 2.295, 14.016], [2.62, 6.672, 14.481], [0.39, 9.712, 14.49], [0.378, 4.925, 14.961], [-1.77, 7.993, 15.018], [-1.766, 3.132, 15.596], [-4.015, 6.184, 15.5], [2.861, 4.434, 16.077], [0.62, 7.466, 16.118], [0.672, 2.639, 16.646], [-1.622, 5.708, 16.671], [3.071, 6.971, 17.199], [0.712, 10.088, 17.226], [0.848, 5.223, 17.755], [-1.446, 8.292, 17.778], [-3.635, 6.496, 18.348], [-1.395, 3.465, 18.308], [3.24, 4.746, 18.924], [0.991, 7.799, 18.83], [0.995, 2.937, 19.407], [-1.154, 6.005, 19.465]]}}], "notes_on_the_results": {"notes": ["at electron barriers under 0.31 eV the Fermi level is inside r²SCAN's own conduction band, whose electrons may hold the barrier up", "the search could add or remove atoms at the chemical potentials given, as if from a reservoir, and the interface energy includes what that gained; had the two crystals been their only source, with pure elements left over, the same cells would give 1.64 J/m², or less if those elements reacted in turn", "the valence edge is the highest level on the k-mesh, without spin–orbit coupling, so the gap and the hole barrier may be a little over this method's converged values"]}, "run_times": ["structure search with the learned potential PET-MAD, 3 runs (160 to 175 atoms): 848 to 902 s each on 16 vCPUs (AMD EPYC).", "r²SCAN relaxation, 3 runs (160 to 175 atoms): 201 to 336 s each on 16 vCPUs (AMD EPYC).", "r²SCAN single point (175 atoms): 780 s on 16 vCPUs (AMD EPYC).", "r²SCAN single point, 2 runs (160 atoms): 209 to 415 s each on 16 vCPUs (AMD EPYC)."]}